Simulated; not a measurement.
{"pair": "Ge–Mo", "atomic_numbers": [32, 42], "series": ["Short-range repulsion between Ge and another atom", "Short-range repulsion between Mo and another atom"], "about": "The energy of two neutral atoms as they're pushed together, over that of the separate atoms in the same method. It sets how an ion scatters and slows in plasma etching, sputtering and implantation. Each value is that of the lowest electronic state found with the nuclei at rest. A real collision can be too fast to stay in that state, and can eject electrons, and in a solid the neighbours change the last few eV.", "method": "All-electron calculations in PySCF, spin-unrestricted, with scalar relativity (spin-free X2C), Gaussian nuclei, density fitting and no spin–orbit coupling. The basis is Dyall's uncontracted all-electron triple-zeta one, to which we added even-tempered diffuse functions, and d and f functions in its gaps. It has no counterpoise correction. Of the functionals, r²SCAN is the main one, and only ωB97M-V has a term for dispersion.", "search": "At each distance r²SCAN searched the spins and the numbers of filled σ, π, δ and φ orbitals, in the like double-zeta basis, with real orbitals and the symmetry C2v. It moved one electron at a time, tried the neighbouring distances' configurations and orbitals, and tried opposite spins on the two atoms. The other methods ranked up to twelve of its configurations within 2 eV of its lowest, in that basis. Its own lowest few and each of theirs were then run in the triple-zeta basis, where each method gives its lowest. They all start from r²SCAN's orbitals, so they can miss a state that it puts higher or lacks, as where Hartree–Fock would part the two spins further, or slide into another of the same symmetry. No solution's stability was tested, so one may be a saddle point, and too high. For each free atom, up to eight within 2 eV were run in every method. A d-block atom was also run from every high-spin filling of its s and d orbitals, and of their hybrids. Under about 100 eV, Hartree–Fock then made a like search of its own for the pair, and gives the lower of its two results. MP2 and CCSD(T) weren't run on that search's states.", "correlated_methods": "CCSD(T) is unrestricted MP2 in the triple-zeta basis, plus the difference between CCSD(T) and MP2 in the double-zeta one, without its highest empty orbitals. For the pair it's the lowest over the configurations that are lowest in r²SCAN, ωB97M-V or MP2. A run with an amplitude over 0.6 has broken down, and isn't counted, for the pair or for an atom. CCSD(T) also needs the same Hartree–Fock determinant in both bases. So under 100 eV it isn't given where a jump in the difference between their MP2 correlation energies suggests otherwise, as at about 0.2% of points. MP2 and CCSD(T) correlate the outer 28 of the 74 electrons, and are given only at distances where a gap still lies between those and the rest. In MP2 tests of four heavy pairs that freeze shallow shells, that raised the repulsion by up to 4% at 20 to 110 eV, and by up to 16% at a few eV.", "formulas": "ZBL, Kr–C and Molière aren't calculations of this pair. They're the general screened Coulomb formulas that simulators of sputtering and implantation use, with the last two on Firsov's screening length, as in SDTrimSP's manual (Mutzke et al., report IPP 2019-02).", "numerical_checks": "A sample of 89 pairs was searched again, about twice as widely. Atoms with open d shells are the hardest to search, and there is one such atom in 39 of those pairs, and two in 14. Of the sample's 1845 distances, the second search was over 0.05 eV lower at 5 (at worst by 0.08 eV, for Mg–La at 2.2 Å, or 4% of its energy of 2.11 eV), and the first at 4 (at worst by 0.12 eV, for Br–Zr at 2 Å, or 7.1% of its energy of -1.67 eV). At 24 test geometries of 12 pairs, a much finer grid, exact integrals on the same density, and dropping fewer nearly dependent functions each moved r²SCAN's repulsion by at most 0.004 eV, and at most 0.7%.", "lab_check": "This sort of pair hasn't been checked against measurements, which we have only for pairs of noble gases. Pairs of noble gases missed our check against 26 curves of 14 pairs, which were fitted to the scattering of fast beams between 1954 and 1974, and mostly come from one review (Leonas, Sov. Phys. Usp. 15, 266 (1973)). At the middles of those curves, from 0.4 to 78 eV, r²SCAN's closest approach is off by a mean 5.4% (the mark was 5%, the signed mean is +3.7% and the worst 13%), CCSD(T)'s by 5.4% and the ZBL formula's by 9.7%. In its changes between pairs, of a mean 0.61 Å, r²SCAN is off by 21% (the mark was a third), with the right sign in 219 of the 222 over 0.1 Å.", "free_atoms_in_r²SCAN": {"Ge": {"spin": 2, "highest_filled_level_eV": -4.69}, "Mo": {"spin": 6, "highest_filled_level_eV": -4.82}}, "energies_eV": [{"distance_Å": 0.3, "r²SCAN": 8508.6, "LDA": 8488.1, "PBE0": 8503.9, "ωB97M-V": 8508.4, "Hartree–Fock": 8517.5, "ZBL": 8623.1, "Kr–C": 8391.7, "Molière": 8799.0}, {"distance_Å": 0.35, "r²SCAN": 5724.0, "LDA": 5706.6, "PBE0": 5720.8, "ωB97M-V": 5724.4, "Hartree–Fock": 5735.0, "ZBL": 5804.1, "Kr–C": 5659.0, "Molière": 6192.2}, {"distance_Å": 0.4, "r²SCAN": 3959.1, "LDA": 3944.6, "PBE0": 3956.1, "ωB97M-V": 3959.4, "Hartree–Fock": 3966.9, "ZBL": 4041.8, "Kr–C": 3938.2, "Molière": 4496.7}, {"distance_Å": 0.45, "r²SCAN": 2845.9, "LDA": 2834.0, "PBE0": 2843.8, "ωB97M-V": 2846.4, "Hartree–Fock": 2853.2, "MP2": 2848.3, "CCSD(T)": 2849.1, "ZBL": 2892.4, "Kr–C": 2811.0, "Molière": 3339.7}, {"distance_Å": 0.5, "r²SCAN": 2098.1, "LDA": 2087.5, "PBE0": 2097.1, "ωB97M-V": 2098.9, "Hartree–Fock": 2109.5, "MP2": 2100.1, "CCSD(T)": 2101.9, "ZBL": 2116.4, "Kr–C": 2049.1, "Molière": 2521.9}, {"distance_Å": 0.6, "r²SCAN": 1104.7, "LDA": 1097.9, "PBE0": 1103.9, "ωB97M-V": 1104.9, "Hartree–Fock": 1109.9, "MP2": 1103.5, "CCSD(T)": 1104.6, "ZBL": 1193.7, "Kr–C": 1145.4, "Molière": 1489.2}, {"distance_Å": 0.7, "r²SCAN": 620.3, "LDA": 615.0, "PBE0": 619.9, "ωB97M-V": 620.4, "Hartree–Fock": 625.0, "MP2": 618.7, "CCSD(T)": 619.8, "ZBL": 709.5, "Kr–C": 674.8, "Molière": 908.1}, {"distance_Å": 0.8, "r²SCAN": 373.0, "LDA": 368.6, "PBE0": 372.8, "ωB97M-V": 373.1, "Hartree–Fock": 378.1, "MP2": 371.5, "CCSD(T)": 372.8, "ZBL": 438.4, "Kr–C": 413.3, "Molière": 566.1}, {"distance_Å": 0.9, "r²SCAN": 234.7, "LDA": 230.6, "PBE0": 234.6, "ωB97M-V": 234.7, "Hartree–Fock": 240.5, "MP2": 233.3, "CCSD(T)": 234.7, "ZBL": 279.2, "Kr–C": 260.6, "Molière": 358.7}, {"distance_Å": 1.0, "r²SCAN": 150.7, "LDA": 146.9, "PBE0": 150.7, "ωB97M-V": 150.6, "Hartree–Fock": 156.9, "MP2": 149.3, "CCSD(T)": 150.8, "ZBL": 182.4, "Kr–C": 167.9, "Molière": 230.2}, {"distance_Å": 1.1, "r²SCAN": 97.57, "LDA": 93.95, "PBE0": 97.5, "ωB97M-V": 97.28, "Hartree–Fock": 103.7, "MP2": 96.07, "CCSD(T)": 97.58, "ZBL": 121.7, "Kr–C": 110.1, "Molière": 149.2}, {"distance_Å": 1.2, "r²SCAN": 63.28, "LDA": 60.26, "PBE0": 63.49, "ωB97M-V": 63.2, "Hartree–Fock": 68.87, "MP2": 62.14, "CCSD(T)": 63.48, "ZBL": 82.74, "Kr–C": 73.06, "Molière": 97.53}, {"distance_Å": 1.3, "r²SCAN": 40.8, "LDA": 38.2, "PBE0": 41.02, "ωB97M-V": 40.91, "Hartree–Fock": 45.33, "MP2": 39.87, "CCSD(T)": 41.03, "ZBL": 57.25, "Kr–C": 48.98, "Molière": 64.19}, {"distance_Å": 1.4, "r²SCAN": 25.42, "LDA": 23.39, "PBE0": 25.7, "ωB97M-V": 25.82, "Hartree–Fock": 29.69, "MP2": 24.98, "CCSD(T)": 25.73, "ZBL": 40.24, "Kr–C": 33.11, "Molière": 42.5}, {"distance_Å": 1.5, "r²SCAN": 15.43, "LDA": 13.56, "PBE0": 15.7, "ωB97M-V": 15.83, "Hartree–Fock": 19.54, "MP2": 15.13, "CCSD(T)": 15.69, "ZBL": 28.69, "Kr–C": 22.52, "Molière": 28.29}, {"distance_Å": 1.6, "r²SCAN": 8.9, "LDA": 7.143, "PBE0": 9.161, "ωB97M-V": 9.303, "Hartree–Fock": 12.88, "MP2": 8.805, "CCSD(T)": 9.138, "ZBL": 20.74, "Kr–C": 15.4, "Molière": 18.91}, {"distance_Å": 1.8, "r²SCAN": 1.894, "LDA": 0.312, "PBE0": 2.141, "ωB97M-V": 2.229, "Hartree–Fock": 5.496, "MP2": 2.105, "CCSD(T)": 2.1, "ZBL": 11.22, "Kr–C": 7.301, "Molière": 8.547}, {"distance_Å": 2.0, "r²SCAN": -0.856, "LDA": -2.275, "PBE0": -0.61, "ωB97M-V": -0.43, "Hartree–Fock": 2.143, "MP2": -0.61, "CCSD(T)": -0.652, "ZBL": 6.31, "Kr–C": 3.507, "Molière": 3.911}, {"distance_Å": 2.2, "r²SCAN": -1.696, "LDA": -2.92, "PBE0": -1.452, "ωB97M-V": -1.269, "Hartree–Fock": 0.628, "MP2": -1.04, "CCSD(T)": -1.449, "ZBL": 3.662, "Kr–C": 1.703, "Molière": 1.808}], "closest_approach": {"about": "The turning point of a head-on collision with that energy in the centre-of-mass frame, by interpolating each method's energies.", "values": [{"energy_eV": 1, "distance_Å": {"r²SCAN": 1.846, "LDA": 1.768, "PBE0": 1.86, "ωB97M-V": 1.868, "Hartree–Fock": 2.13, "MP2": 1.854, "CCSD(T)": 1.857, "ZBL": 2.713, "Kr–C": 2.349, "Molière": 2.355}, "formulas'_errors_in_%_of_r²SCAN's_distance": {"ZBL": 47.0, "Kr–C": 27.2, "Molière": 27.6}, "of_the_methods_but_Hartree–Fock": {"spread_in_%_of_r²SCAN's_distance": 5.4, "against_ZBL": "all stop the atoms closer together"}}, {"energy_eV": 3, "distance_Å": {"r²SCAN": 1.753, "LDA": 1.698, "PBE0": 1.763, "ωB97M-V": 1.766, "Hartree–Fock": 1.933, "MP2": 1.761, "CCSD(T)": 1.761, "ZBL": 2.276, "Kr–C": 2.043, "Molière": 2.068}, "formulas'_errors_in_%_of_r²SCAN's_distance": {"ZBL": 29.8, "Kr–C": 16.6, "Molière": 18.0}, "of_the_methods_but_Hartree–Fock": {"spread_in_%_of_r²SCAN's_distance": 3.9, "against_ZBL": "all stop the atoms closer together"}}, {"energy_eV": 10, "distance_Å": {"r²SCAN": 1.58, "LDA": 1.55, "PBE0": 1.585, "ωB97M-V": 1.587, "Hartree–Fock": 1.66, "MP2": 1.578, "CCSD(T)": 1.584, "ZBL": 1.839, "Kr–C": 1.715, "Molière": 1.76}, "formulas'_errors_in_%_of_r²SCAN's_distance": {"ZBL": 16.4, "Kr–C": 8.6, "Molière": 11.4}, "of_the_methods_but_Hartree–Fock": {"spread_in_%_of_r²SCAN's_distance": 2.4, "against_ZBL": "all stop the atoms closer together"}}, {"energy_eV": 30, "distance_Å": {"r²SCAN": 1.366, "LDA": 1.35, "PBE0": 1.367, "ωB97M-V": 1.368, "Hartree–Fock": 1.398, "MP2": 1.362, "CCSD(T)": 1.368, "ZBL": 1.487, "Kr–C": 1.425, "Molière": 1.485}, "formulas'_errors_in_%_of_r²SCAN's_distance": {"ZBL": 8.9, "Kr–C": 4.4, "Molière": 8.8}, "of_the_methods_but_Hartree–Fock": {"spread_in_%_of_r²SCAN's_distance": 1.3, "against_ZBL": "all stop the atoms closer together"}}, {"energy_eV": 100, "distance_Å": {"r²SCAN": 1.094, "LDA": 1.086, "PBE0": 1.094, "ωB97M-V": 1.094, "Hartree–Fock": 1.109, "MP2": 1.091, "CCSD(T)": 1.094, "ZBL": 1.15, "Kr–C": 1.123, "Molière": 1.194}, "formulas'_errors_in_%_of_r²SCAN's_distance": {"ZBL": 5.1, "Kr–C": 2.6, "Molière": 9.1}, "of_the_methods_but_Hartree–Fock": {"spread_in_%_of_r²SCAN's_distance": 0.8, "against_ZBL": "all stop the atoms closer together"}}, {"energy_eV": 300, "distance_Å": {"r²SCAN": 0.846, "LDA": 0.843, "PBE0": 0.846, "ωB97M-V": 0.846, "Hartree–Fock": 0.85, "MP2": 0.845, "CCSD(T)": 0.846, "ZBL": 0.884, "Kr–C": 0.869, "Molière": 0.94}, "formulas'_errors_in_%_of_r²SCAN's_distance": {"ZBL": 4.4, "Kr–C": 2.7, "Molière": 11.1}, "of_the_methods_but_Hartree–Fock": {"spread_in_%_of_r²SCAN's_distance": 0.4, "against_ZBL": "all stop the atoms closer together"}}, {"energy_eV": 1000, "distance_Å": {"r²SCAN": 0.617, "LDA": 0.615, "PBE0": 0.616, "ωB97M-V": 0.617, "Hartree–Fock": 0.617, "MP2": 0.616, "CCSD(T)": 0.616, "ZBL": 0.633, "Kr–C": 0.625, "Molière": 0.68}, "formulas'_errors_in_%_of_r²SCAN's_distance": {"ZBL": 2.7, "Kr–C": 1.3, "Molière": 10.3}, "of_the_methods_but_Hartree–Fock": {"spread_in_%_of_r²SCAN's_distance": 0.2, "against_ZBL": "all stop the atoms closer together"}}, {"energy_eV": 3000, "distance_Å": {"r²SCAN": 0.4417, "LDA": 0.4411, "PBE0": 0.4416, "ωB97M-V": 0.4417, "Hartree–Fock": 0.4421, "ZBL": 0.4444, "Kr–C": 0.4401, "Molière": 0.4688}, "formulas'_errors_in_%_of_r²SCAN's_distance": {"ZBL": 0.6, "Kr–C": -0.4, "Molière": 6.1}, "of_the_methods_but_Hartree–Fock": {"spread_in_%_of_r²SCAN's_distance": 0.1, "against_ZBL": "all stop the atoms closer together"}}]}, "momentum_transfer_cross_section": {"about": "The classical scattering integral of 1 − cos θ over the impact area, at that energy in the centre-of-mass frame, by our own quadrature. A calculated curve counts only where it's positive, so the pair's attraction is left out. The nuclear stopping is the energy that the moving atom loses to one at rest, integrated over the impact area, and so is that area times half its loss in a head-on collision. It's for the elements' mean masses, and leaves out electronic stopping.", "values": [{"energy_eV": 100, "area_Å²": {"r²SCAN": 4.38, "LDA": 4.31, "PBE0": 4.38, "ωB97M-V": 4.38, "MP2": 4.35, "CCSD(T)": 4.38, "ZBL": 4.85, "Kr–C": 4.59, "Molière": 5.12}, "formulas'_errors_in_%_of_r²SCAN's_area": {"ZBL": 10.8, "Kr–C": 4.8, "Molière": 16.8}, "nuclear_stopping": {"Ge on Mo": {"energy_in_the_laboratory_eV": 176, "eV_Å²": {"r²SCAN": 377.0, "ZBL": 418.0}}, "Mo on Ge": {"energy_in_the_laboratory_eV": 232, "eV_Å²": {"r²SCAN": 499.0, "ZBL": 552.0}}}}, {"energy_eV": 300, "area_Å²": {"r²SCAN": 2.71, "LDA": 2.69, "PBE0": 2.71, "ωB97M-V": 2.71, "MP2": 2.7, "CCSD(T)": 2.71, "ZBL": 2.94, "Kr–C": 2.83, "Molière": 3.28}, "formulas'_errors_in_%_of_r²SCAN's_area": {"ZBL": 8.2, "Kr–C": 4.5, "Molière": 20.7}, "nuclear_stopping": {"Ge on Mo": {"energy_in_the_laboratory_eV": 527, "eV_Å²": {"r²SCAN": 701.0, "ZBL": 759.0}}, "Mo on Ge": {"energy_in_the_laboratory_eV": 696, "eV_Å²": {"r²SCAN": 926.0, "ZBL": 1000.0}}}}, {"energy_eV": 1000, "area_Å²": {"r²SCAN": 1.46, "LDA": 1.46, "PBE0": 1.46, "ωB97M-V": 1.46, "MP2": 1.46, "CCSD(T)": 1.46, "ZBL": 1.57, "Kr–C": 1.52, "Molière": 1.81}, "formulas'_errors_in_%_of_r²SCAN's_area": {"ZBL": 7.2, "Kr–C": 4.3, "Molière": 23.7}, "nuclear_stopping": {"Ge on Mo": {"energy_in_the_laboratory_eV": 1757, "eV_Å²": {"r²SCAN": 1260.0, "ZBL": 1350.0}}, "Mo on Ge": {"energy_in_the_laboratory_eV": 2321, "eV_Å²": {"r²SCAN": 1660.0, "ZBL": 1780.0}}}}, {"energy_eV": 3000, "area_Å²": {"r²SCAN": 0.79, "LDA": 0.788, "PBE0": 0.79, "ωB97M-V": 0.791, "ZBL": 0.806, "Kr–C": 0.789, "Molière": 0.92}, "formulas'_errors_in_%_of_r²SCAN's_area": {"ZBL": 1.9, "Kr–C": -0.2, "Molière": 16.4}, "nuclear_stopping": {"Ge on Mo": {"energy_in_the_laboratory_eV": 5271, "eV_Å²": {"r²SCAN": 2040.0, "ZBL": 2080.0}}, "Mo on Ge": {"energy_in_the_laboratory_eV": 6963, "eV_Å²": {"r²SCAN": 2700.0, "ZBL": 2750.0}}}}]}, "electronic_states": {"about": "In r²SCAN. The screening is the energy as a share of the bare nuclei's repulsion. The spin is the excess of electrons with one spin over those with the other, or 2S. Where S² is well over S(S + 1), the determinant mixes several spin states, and its spin needn't be the true ground state's. Other methods' spins are given where their lowest configuration's differs. A dipole is positive if the second atom's end is. The next configuration's energy is over the lowest's, and is given only where one that was run lies within 1 eV. It has to differ in its numbers of σ, π, δ or φ electrons, or of doubly filled orbitals.", "values": [{"distance_Å": 0.3, "screening": 0.132, "electrons": "29 σ, 32 π, 12 δ, 1 φ", "spin": 2, "S²": 2.0, "highest_filled_level_eV": -1.37, "dipole_D": -1.8, "spin_in_other_methods": {"ωB97M-V": 0, "Hartree–Fock": 0}, "next_configuration_eV": 0.43, "starts_tried": 9}, {"distance_Å": 0.35, "screening": 0.104, "electrons": "29 σ, 33 π, 12 δ", "spin": 2, "S²": 2.01, "highest_filled_level_eV": -4.04, "dipole_D": -1.25, "next_configuration_eV": 0.43, "starts_tried": 12}, {"distance_Å": 0.4, "screening": 0.0818, "electrons": "28 σ, 34 π, 12 δ", "spin": 2, "S²": 2.01, "highest_filled_level_eV": -4.4, "dipole_D": 1.58, "next_configuration_eV": 0.43, "starts_tried": 11}, {"distance_Å": 0.45, "screening": 0.0662, "electrons": "29 σ, 33 π, 12 δ", "spin": 2, "S²": 2.01, "highest_filled_level_eV": -4.29, "dipole_D": -0.45, "spin_in_other_methods": {"MP2": 0}, "next_configuration_eV": 0.45, "starts_tried": 11}, {"distance_Å": 0.5, "screening": 0.0542, "electrons": "30 σ, 32 π, 12 δ", "spin": 0, "S²": 0.0, "highest_filled_level_eV": -3.91, "dipole_D": 5.13, "starts_tried": 11}, {"distance_Å": 0.6, "screening": 0.0343, "electrons": "30 σ, 32 π, 12 δ", "spin": 0, "S²": 0.0, "highest_filled_level_eV": -5.1, "dipole_D": 3.79, "starts_tried": 12}, {"distance_Å": 0.7, "screening": 0.0224, "electrons": "30 σ, 32 π, 12 δ", "spin": 0, "S²": 0.0, "highest_filled_level_eV": -5.19, "dipole_D": 4.09, "starts_tried": 11}, {"distance_Å": 0.8, "screening": 0.0154, "electrons": "30 σ, 32 π, 12 δ", "spin": 0, "S²": 0.0, "highest_filled_level_eV": -5.16, "dipole_D": 4.27, "starts_tried": 11}, {"distance_Å": 0.9, "screening": 0.0109, "electrons": "30 σ, 32 π, 12 δ", "spin": 0, "S²": 0.0, "highest_filled_level_eV": -4.62, "dipole_D": 4.07, "starts_tried": 11}, {"distance_Å": 1.0, "screening": 0.00779, "electrons": "30 σ, 32 π, 12 δ", "spin": 0, "S²": 0.0, "highest_filled_level_eV": -3.97, "dipole_D": 3.65, "starts_tried": 15}, {"distance_Å": 1.1, "screening": 0.00555, "electrons": "30 σ, 32 π, 12 δ", "spin": 0, "S²": 0.0, "highest_filled_level_eV": -3.41, "dipole_D": 3.19, "spin_in_other_methods": {"Hartree–Fock": 2}, "next_configuration_eV": 0.46, "starts_tried": 17}, {"distance_Å": 1.2, "screening": 0.00392, "electrons": "31 σ, 32 π, 11 δ", "spin": 2, "S²": 2.01, "highest_filled_level_eV": -3.95, "dipole_D": 1.28, "spin_in_other_methods": {"LDA": 0, "ωB97M-V": 0, "MP2": 0, "CCSD(T)": 0}, "next_configuration_eV": 0.37, "starts_tried": 30}, {"distance_Å": 1.3, "screening": 0.00274, "electrons": "32 σ, 32 π, 10 δ", "spin": 4, "S²": 6.02, "highest_filled_level_eV": -3.59, "dipole_D": -0.98, "spin_in_other_methods": {"LDA": 2, "PBE0": 2, "ωB97M-V": 2, "MP2": 2, "CCSD(T)": 2}, "next_configuration_eV": 0.01, "starts_tried": 30}, {"distance_Å": 1.4, "screening": 0.00184, "electrons": "32 σ, 32 π, 10 δ", "spin": 4, "S²": 6.02, "highest_filled_level_eV": -3.89, "dipole_D": -0.46, "next_configuration_eV": 0.82, "starts_tried": 28}, {"distance_Å": 1.5, "screening": 0.0012, "electrons": "32 σ, 32 π, 10 δ", "spin": 4, "S²": 6.03, "highest_filled_level_eV": -4.13, "dipole_D": 0.01, "starts_tried": 32}, {"distance_Å": 1.6, "screening": 0.000736, "electrons": "32 σ, 32 π, 10 δ", "spin": 4, "S²": 6.04, "highest_filled_level_eV": -4.34, "dipole_D": 0.41, "starts_tried": 34}, {"distance_Å": 1.8, "screening": 0.000176, "electrons": "32 σ, 32 π, 10 δ", "spin": 4, "S²": 6.09, "highest_filled_level_eV": -4.65, "dipole_D": 1.1, "spin_in_other_methods": {"ωB97M-V": 2, "MP2": 2}, "next_configuration_eV": 0.21, "starts_tried": 34}, {"distance_Å": 2.0, "screening": -8.85e-05, "electrons": "32 σ, 32 π, 10 δ", "spin": 4, "S²": 6.24, "highest_filled_level_eV": -4.86, "dipole_D": 1.64, "spin_in_other_methods": {"ωB97M-V": 2, "MP2": 0}, "next_configuration_eV": 0.27, "starts_tried": 36}, {"distance_Å": 2.2, "screening": -0.000193, "electrons": "32 σ, 32 π, 10 δ", "spin": 4, "S²": 6.6, "highest_filled_level_eV": -4.72, "dipole_D": 2.04, "next_configuration_eV": 0.12, "starts_tried": 33}]}, "convergence_with_the_basis": [{"distance_Å": 0.45, "r²SCAN_eV": {"double_zeta": 2875.3, "triple_zeta": 2845.9, "quadruple_zeta": 2841.9}, "triple_over_quadruple_in_%": 0.1}, {"distance_Å": 0.8, "r²SCAN_eV": {"double_zeta": 375.5, "triple_zeta": 373.0, "quadruple_zeta": 371.5}, "triple_over_quadruple_in_%": 0.4}, {"distance_Å": 1.4, "r²SCAN_eV": {"double_zeta": 25.58, "triple_zeta": 25.42, "quadruple_zeta": 25.29}, "triple_over_quadruple_in_%": 0.5}, {"distance_Å": 1.8, "r²SCAN_eV": {"double_zeta": 1.949, "triple_zeta": 1.894, "quadruple_zeta": 1.872}, "triple_over_quadruple_in_%": 1.2}], "against_VASP": {"about": "How close VASP's PAW files can come. These are other runs than those above: r²SCAN without spin and with Fermi smearing of 0.3 eV, for the pair and its atoms, so that both codes treat spin and occupations alike. The values are free energies. VASP had its PBE-made files, a cubic box of 11 Å and the stated cutoff. Its error is against PySCF with all electrons, and includes those of its frozen cores, its overlapping spheres, its cutoff and its box, and that of PySCF's basis. The box's reached 3.5% in tests with Cs, at 3 eV. VASP's error is given as a percentage only where the all-electron repulsion is over 3 eV. A null is a run that didn't converge or finish, as VASP's may not where its spheres overlap far.", "values": [{"distance_Å": 1.0, "all_electrons_eV": 146.8, "VASP_eV": {"Ge and Mo at 400 eV": 59.71, "Ge_d and Mo_pv at 400 eV": 105.1, "Ge_sv_GW and Mo_sv_GW at 900 eV": 196.4}, "error_in_%": {"Ge and Mo at 400 eV": -59.3, "Ge_d and Mo_pv at 400 eV": -28.4, "Ge_sv_GW and Mo_sv_GW at 900 eV": 33.8}}, {"distance_Å": 1.1, "all_electrons_eV": 93.52, "VASP_eV": {"Ge and Mo at 400 eV": 42.64, "Ge_d and Mo_pv at 400 eV": 61.66, "Ge_sv_GW and Mo_sv_GW at 900 eV": 114.3}, "error_in_%": {"Ge and Mo at 400 eV": -54.4, "Ge_d and Mo_pv at 400 eV": -34.1, "Ge_sv_GW and Mo_sv_GW at 900 eV": 22.2}}, {"distance_Å": 1.2, "all_electrons_eV": 59.37, "VASP_eV": {"Ge and Mo at 400 eV": 29.92, "Ge_d and Mo_pv at 400 eV": 36.96, "Ge_sv_GW and Mo_sv_GW at 900 eV": 67.29}, "error_in_%": {"Ge and Mo at 400 eV": -49.6, "Ge_d and Mo_pv at 400 eV": -37.8, "Ge_sv_GW and Mo_sv_GW at 900 eV": 13.3}}, {"distance_Å": 1.3, "all_electrons_eV": 37.22, "VASP_eV": {"Ge and Mo at 400 eV": 20.56, "Ge_d and Mo_pv at 400 eV": 22.91, "Ge_sv_GW and Mo_sv_GW at 900 eV": 39.94}, "error_in_%": {"Ge and Mo at 400 eV": -44.8, "Ge_d and Mo_pv at 400 eV": -38.4, "Ge_sv_GW and Mo_sv_GW at 900 eV": 7.3}}, {"distance_Å": 1.4, "all_electrons_eV": 22.46, "VASP_eV": {"Ge and Mo at 400 eV": 13.58, "Ge_d and Mo_pv at 400 eV": 14.51, "Ge_sv_GW and Mo_sv_GW at 900 eV": 23.4}, "error_in_%": {"Ge and Mo at 400 eV": -39.6, "Ge_d and Mo_pv at 400 eV": -35.4, "Ge_sv_GW and Mo_sv_GW at 900 eV": 4.2}}, {"distance_Å": 1.5, "all_electrons_eV": 12.58, "VASP_eV": {"Ge and Mo at 400 eV": 8.223, "Ge_d and Mo_pv at 400 eV": 8.928, "Ge_sv_GW and Mo_sv_GW at 900 eV": 12.95}, "error_in_%": {"Ge and Mo at 400 eV": -34.7, "Ge_d and Mo_pv at 400 eV": -29.1, "Ge_sv_GW and Mo_sv_GW at 900 eV": 2.9}}, {"distance_Å": 1.6, "all_electrons_eV": 6.013, "VASP_eV": {"Ge and Mo at 400 eV": 4.059, "Ge_d and Mo_pv at 400 eV": 4.761, "Ge_sv_GW and Mo_sv_GW at 900 eV": 6.19}, "error_in_%": {"Ge and Mo at 400 eV": -32.5, "Ge_d and Mo_pv at 400 eV": -20.8, "Ge_sv_GW and Mo_sv_GW at 900 eV": 3.0}}, {"distance_Å": 1.8, "all_electrons_eV": -1.104, "VASP_eV": {"Ge and Mo at 400 eV": -1.426, "Ge_d and Mo_pv at 400 eV": -0.978, "Ge_sv_GW and Mo_sv_GW at 900 eV": -1.033}}, {"distance_Å": 2.0, "all_electrons_eV": -3.852, "VASP_eV": {"Ge and Mo at 400 eV": -3.915, "Ge_d and Mo_pv at 400 eV": -3.773, "Ge_sv_GW and Mo_sv_GW at 900 eV": -3.818}}, {"distance_Å": 2.2, "all_electrons_eV": -4.58, "VASP_eV": {"Ge and Mo at 400 eV": -4.597, "Ge_d and Mo_pv at 400 eV": -4.555, "Ge_sv_GW and Mo_sv_GW at 900 eV": -4.565}}]}, "run_times": ["a free atom's levels in PySCF, in r²SCAN and then Hartree–Fock, to choose its frozen core, 2 runs (1 atoms): 3 to 10 s each on 16 vCPUs (AMD EPYC).", "all-electron runs of a free atom in PySCF: a search of its configurations in r²SCAN, and then LDA, PBE0, ωB97M-V, Hartree–Fock, MP2 and CCSD(T), 2 runs (1 atoms): 18 to 209 s each on 16 vCPUs (AMD EPYC).", "all-electron runs of the pair at each distance in PySCF: a search of its configurations in r²SCAN, and then LDA, PBE0, ωB97M-V, Hartree–Fock, MP2 and CCSD(T) (2 atoms): 3,599 s on 32 vCPUs (AMD EPYC).", "a search of the pair's configurations, in all-electron Hartree–Fock in PySCF (2 atoms): 2,650 s on 16 vCPUs (AMD EPYC).", "all-electron runs of a free atom in PySCF, from each high-spin filling of its s and d orbitals: r²SCAN, LDA, PBE0, ωB97M-V, Hartree–Fock, MP2 and CCSD(T) (1 atoms): 227 s on 16 vCPUs (AMD EPYC).", "all-electron r²SCAN single points without spin in PySCF, of the pair and its atoms (2 atoms): 131 s on 16 vCPUs (AMD EPYC)."]}